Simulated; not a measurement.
{"formula": "ZrCoSi", "space_group": "Pnma", "property": "magnetic moments under pressure", "method": {"name": "r²SCAN, from cells of slightly less and more volume with the shape and atoms relaxed, at 0 K", "program": "dft", "known_error": "In our tests of r²SCAN on three strongly magnetic metals, the net moment's fall with pressure was within 12% of the measured one in two of them, but three times too small in YFe₂, and in 29 crystals whose d ln m/d ln V was 1 or more, another meta-GGA found no magnetic order in half, and typically differed by a factor of two in the rest."}, "notes": ["The remaining notes are on the crystal's structure and ground state.", "r²SCAN can give a metal moments that are too large, or that the real one lacks, and can choose the wrong order."], "caution": "The crystal's structure or ground state is in some doubt; see the notes after the results.", "values": {"log_moment_slope_with_log_volume": 3.86, "hydrostatic_bulk_modulus_GPa": 164}, "structure": {"cell": {"a": 6.448, "b": 3.896, "c": 7.056}, "sites": [["Zr", "4c", 0.0013, 0.25, 0.1955], ["Co", "4c", 0.1495, 0.25, 0.5657], ["Si", "4c", 0.2855, 0.25, 0.8948]], "relaxed_in": "r²SCAN", "starting_structure": "a calculated one from the Materials Project"}, "ground_state": {"method": "r²SCAN", "program": "dft", "energy_above_hull_meV_per_atom": 0, "magnetic_order": "ferromagnetic", "kind_of_order_is_decided_in_this_method": false}, "notes_on_the_results": {"notes": ["With 2% less and more volume (steps of 0.02 in ln V), and the shape and atoms relaxed, in the same magnetic order, the pressure changes by +3.45 and −3.09 GPa, which is a bulk modulus of 164 GPa. Each 1% of volume changes a by 0.33%, b by 0.43% and c by 0.24%.", "The integral of the spin density's size, which is 0.39 μB per atom, changes by −7.39% when squeezed and by +8.05% when stretched, so d ln m/d ln V is 3.86. The net moment changes by −0.039 and +0.045 μB per formula unit.", "The remaining notes are on the crystal's structure and ground state.", "The magnetic order is undecided, since the lowest states are too close to rank with confidence."]}, "run_times": {"this_property": ["r²SCAN relaxation in a fixed cell, 8 runs (12 atoms, 540 k-points, spin-polarised): from 18 s (1 step) to 58 s (5 steps) on 16 vCPUs, summing to 4.5 min."]}}